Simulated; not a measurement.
{"formula": "Rb2U2SnSe6", "space_group": "C2/m", "property": "band gap", "method": {"name": "HSE06, without phonons or spin–orbit coupling", "program": "dft", "known_error": "We have no test on such magnets, and in our tests on four magnetic dioxides of actinides HSE06 missed the measured gap by 0.3 eV on average."}, "notes": ["HSE06's band edges were sought on its k-mesh, at points where the ground state's bands lie at or near their edges, and where its own levels pointed to a narrower gap. So a place that symmetry doesn't fix is usually taken from those bands, and is only rough.", "HSE06 with spin–orbit coupling isn't set up here for magnets.", "Spin–orbit coupling, which is left out, splits a partly filled f shell, and may change this gap markedly.", "Coordinates of k are in the reciprocal axes of the conventional cell.", "The remaining notes are on the crystal's structure and ground state.", "A partly filled 5f shell has several states in r²SCAN, and a calculation can end in one that is up to 0.1 eV per atom above the lowest, with another gap and another ranking of the magnetic orders.", "The ground state's moments on uranium are the spins alone, without the orbital moments that spin–orbit coupling brings. The real moments on uranium, and their order, may be quite different, or they may vanish.", "r²SCAN puts the filled 5f levels of uranium too high and the empty ones too low, which can close a gap, and then makes its magnetic order unreliable.", "The ground state's two gaps alone don't show whether spin–orbit coupling has inverted the bands.", "r²SCAN+rVV10 can give a metal moments that are too large, or that the real one lacks, and can choose the wrong order."], "caution": "Some of these results are doubtful; see the notes after them.", "values": {"band_gap_eV": 1.85, "gap_type": "direct", "valence_top_at": "near k = (0.2, 0.33, 0.13)", "conduction_bottom_at": "near k = (0.2, 0.33, 0.13)", "least_direct_gap_eV": 1.85, "band_gap_with_spin_orbit_eV": null}, "structure": {"cell": {"a": 7.323, "b": 12.722, "c": 8.271, "beta": 106.04}, "sites": [["Rb", "4g", 0, 0.159, 0], ["U", "4h", 0, 0.3339, 0.5], ["Sn", "2c", 0, 0, 0.5], ["Se", "4i", 0.2906, 0, 0.3039], ["Se", "8j", 0.2357, 0.1758, 0.6949]], "relaxed_in": "r²SCAN+rVV10", "starting_structure": "a calculated one from the Alexandria database"}, "ground_state": {"method": "r²SCAN+rVV10", "program": "dft", "energy_above_hull_meV_per_atom": 1, "band_gap_eV": 0.0, "band_gap_with_spin_orbit_eV": 0.12, "magnetic_order": "ferromagnetic", "kind_of_order_is_decided_in_this_method": false}, "notes_on_the_results": {"notes": ["Both edges belong to the majority spin.", "The conduction bands are as low at Γ, to within 0.01 eV.", "HSE06's state is the lower of two that were found with the d or f orbitals filled differently, by 56 meV per atom.", "The structure was relaxed as a metal's, since r²SCAN+rVV10 leaves it no gap.", "The remaining notes are on the crystal's structure and ground state.", "The magnetic order is undecided, since the lowest states are too close to rank with confidence."]}, "run_times": {"this_property": ["HSE06 single point with band energies (11 atoms, 45 k-points, bands at 14 k-points, spin-polarised): 21 min on 16 vCPUs (Intel Xeon).", "HSE06 single point with band energies (11 atoms, 45 k-points, bands at 14 k-points, spin-polarised): 36 min on 32 vCPUs (Intel Xeon).", "PBEsol+U single point, 2 runs (11 atoms, 8 k-points, spin-polarised): 14 s to 3.6 min each on 4 vCPUs (Intel Xeon).", "PBEsol+U search for the lowest filling of the orbitals (11 atoms, 8 k-points, spin-polarised, light settings): 11 min on 4 vCPUs (Intel Xeon).", "Together these used 26 vCPU-hours."]}}